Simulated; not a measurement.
{"formula": "Ca4Ag2ZnGa", "space_group": "R-3m", "property": "relaxed structure and formation energy", "method": {"name": "r²SCAN", "program": "dft", "known_error": "On alloys and other crystals with few anions or none in our tests, it missed measured formation enthalpies by 0.05 eV per atom and volumes by 1.5% on average. Its competing phases and elements may have used any of our builds. Put on one zero, their energies agreed within 0.13 meV per atom in nine of ten, but about one magnetic run in fifty ended in another state."}, "notes": ["A learned potential took the relaxation's first steps, and DFT finished it. No distortion of lower symmetry was looked for, except any that an order of spins or orbitals brings, so the crystal may be unstable against one.", "The hull is built from a list of measured and predicted phases of these elements, in the same method. Most of those were relaxed by a learned potential and then loosely by DFT, which in a few left the potential's cell as it was.", "In our tests the cohesive energies of 22 transition metals missed by 0.4 eV per atom on average, and a compound carries its elements' errors in proportion.", "The states at the Fermi level are averaged over about 0.1 eV.", "A label such as Ca1 counts that element's sites, in the structure's order.", "The formation energy is relative to fcc Ca, fcc Ag, hcp Zn and α-Ga.", "Our list of phases has no other structure of this formula, so none was compared."], "values": {"formation_energy_eV_per_atom": -0.315, "energy_above_hull_meV_per_atom": 42, "cohesive_energy_eV_per_atom": 2.61, "band_gap_eV": 0.0, "states_at_fermi_level_per_eV_per_atom": 0.47, "unenhanced_sommerfeld_coefficient_mJ_per_K2_per_mol_of_atoms": 1.11, "density_g_per_cm3": 4.3, "volume_Å3_per_atom": 24.7, "magnetic_order": "none", "dimensions_of_bonding": 3, "is_polar": false, "nearest_neighbours_Å": {"Ca–Ag": 3.16, "Ca–Ga": 3.16, "Ca–Zn": 3.18}, "neighbours": {"Ca1": "3 Ga at 3.17 Å, 4 Ag (1 at 3.17 and 3 at 3.19 Å), 1 Zn at 3.21 Å and 6 Ca (3 at 3.64 and 3 at 3.67 Å)", "Ca2": "1 Ga at 3.16 Å, 4 Ag (3 at 3.16 and 1 at 3.20 Å), 3 Zn at 3.18 Å and 6 Ca (3 at 3.67 and 3 at 3.70 Å)", "Ag": "8 Ca at 3.16 to 3.20 Å", "Zn": "8 Ca (6 at 3.18 and 2 at 3.21 Å)", "Ga": "8 Ca (2 at 3.16 and 6 at 3.17 Å) [cube]"}, "shortest_distances_of_other_pairs_Å": {"Ag–Zn": 3.66, "Ag–Ga": 3.68}, "lowest_mixture_of_other_formulas": [{"formula": "CaAg", "space_group": "Cmcm", "share_of_atoms": 0.5, "formation_energy_eV_per_atom": -0.306, "structure_is_from": "the Materials Project"}, {"formula": "Ca8Ga7", "space_group": "P2_13", "share_of_atoms": 0.2, "formation_energy_eV_per_atom": -0.519, "structure_is_by_analogy": true}, {"formula": "CaZn2", "space_group": "Imma", "share_of_atoms": 0.188, "formation_energy_eV_per_atom": -0.318, "structure_is_from": "the Materials Project"}, {"formula": "Ca28Ga11", "space_group": "Imm2", "share_of_atoms": 0.113, "formation_energy_eV_per_atom": -0.362, "structure_is_from": "the Materials Project"}], "energy_above_that_mixture_meV_per_atom": 42}, "structure": {"cell": {"a": 5.183, "c": 25.484}, "sites": [["Ca", "6c", 0, 0, 0.126], ["Ca", "6c", 0, 0, 0.3761], ["Ag", "6c", 0, 0, 0.2505], ["Zn", "3a", 0, 0, 0], ["Ga", "3b", 0, 0, 0.5]], "relaxed_in": "r²SCAN", "before_relaxation": {"source": "a calculated one from the Alexandria database", "space_group": "R-3m", "cell": {"a": 5.228, "c": 25.626}, "sites": [["Ca", "6c", 0, 0, 0.126], ["Ca", "6c", 0, 0, 0.3761], ["Ag", "6c", 0, 0, 0.2505], ["Zn", "3a", 0, 0, 0], ["Ga", "3b", 0, 0, 0.5]]}}, "notes_on_the_results": {"notes": ["No lower state came from starting with parallel or opposed spins."]}, "run_times": {"relaxation_and_ground_state": ["The learned potential PET-MAD, first guess at the structure, which DFT may not use (8 atoms): 11 s on 4 vCPUs (AMD EPYC).", "r²SCAN single point, 7 runs (8 atoms): from 9 s (196 k-points, spin-polarised, light settings) to 18 s (500 k-points) on 4 vCPUs (AMD EPYC), summing to 99 s.", "r²SCAN single point, 3 runs (16 atoms, spin-polarised, light settings): from 10 s (98 k-points) to 21 s (100 k-points) on 16 vCPUs (AMD EPYC), summing to 46 s.", "r²SCAN relaxation (8 atoms, 196 k-points, 4 steps): 16 s on 4 vCPUs (AMD EPYC).", "r²SCAN single point with band energies (8 atoms, 256 k-points, bands at 150 k-points): 13 s on 16 vCPUs (AMD EPYC).", "Together these used 24 vCPU-minutes."]}}